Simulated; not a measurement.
{"material": "ZrO2 with Si on 18.8% of the cation sites, stress-free", "series": ["Fluorite oxides with 6 Si on cation sites, in a cell of 32 formula units, stress-free: the host changes", "ZrO2 with n Si on cation sites, in a cell of 32 formula units, stress-free: the number n changes", "ZrO2 with 6 X on cation sites, in a cell of 32 formula units, stress-free: the element X changes"], "method": "Plane-wave PAW DFT in our DFT code, with static nuclei, in a neutral periodic cell of 32 formula units, Zr26Si6O64. Structures were searched with the learned potential PET-MAD, which also proposed the steps, and relaxed on r²SCAN+rVV10's forces at the k-point (¼, ¼, ¼). Values in r²SCAN, PBEsol and LDA are each relaxed again in that functional, on its own lattice, and HSE06's are single points on the r²SCAN+rVV10 structures. Energies, gaps and charges are taken on four k-points that include Γ, after a search for lower electronic states, which also tries spin in the main method, and in the others if the gap is narrow. A gap is between the last filled and the first empty level there, a defect's included. The smooth cutoff is centred at 570 eV, or 510 eV in HSE06. The cell's edges are free and its angles held, but for the monoclinic phase's own. The polar phase's long axis is a, its polar and spacer layers alternate along b, and its polar axis is c. Space groups are those of the pure oxides. Each phase was tested for a plateau by relaxing its atoms further, towards 0.001 eV/Å, and then its cell if they moved, and any fall of over 0.5 meV per formula unit was kept. The cations are in one fixed quasi-random arrangement. Coordinations are Hoppe's effective ones, with their weighted bond lengths. The search for the tetragonal phase leans against forms in which Hf and Zr lose their eighth bond, and of two searches for a sevenfold phase, one that keeps it whole is preferred to one that half collapses. Two cells' levels are lined up by the mean electrostatic potential at their O atoms. There is no vibrational, surface or interface energy.", "known_errors": ["The checks against measurements give mean differences, for r²SCAN+rVV10 unless another method is named. Our marks were set beforehand. A value's is in brackets, and changes between compositions or stresses have to be within 50% of their size, with 80% going the right way.", "The polar phase's lattice constants, against measured ones of HfO2 with Ce, Y or Zr and of ZrO2: 0.6% off on 16 values (mark 1%). This met our marks.", "The HSE06 gap, against a film of Hf0.5Zr0.5O2: 6% too high on 1 value (mark 10%). This met our marks.", "The tetragonal phase's energy over the monoclinic's at 0 K, against the heats of that change in hot HfO2 and ZrO2: 28% too high on 2 values (mark 30%); the change is 98% off. This missed our marks.", "Whether the dopants with which one lab found a high remanent polarisation (Y, La, Sr, Ba, Nd, Sm and Er) favour polar over monoclinic HfO2, at 6.25%, more than those with a low one (Al, Ga, In, Mg, Co and Ni): 42 of 42 pairs go the right way. This met our marks. The order within either group wasn't tested.", "Which way HfO2's phases move with more Y, Sr, Ba, Mg or Ce, against experiment: 5 of 6 go the right way. This met our marks. The wrong one is Mg's.", "Other dopants weren't checked, nor the effects of vacancies or strain.", "VASP's r²SCAN+rVV10 differs by 6% on 23 energies (of 36 meV per formula unit on average).", "In undoped crystals, on 33 energies (of 47 meV per formula unit on average), the differences from the RPA are 6% for r²SCAN+rVV10, 33% for r²SCAN, 13% for PBEsol, 35% for LDA and 50% for HSE06.", "A doped cell's stress-free phases are searched twice, the second time harder. So a lower form may remain.", "Another quasi-random arrangement of the dopants changed 84 energies between phases by 24% on average, and 28 meV per formula unit at most."], "doubts": ["Some of these results are doubtful; see the notes after them."], "energy_over_the_monoclinic_phase_meV_per_formula_unit": {"antipolar orthorhombic (Pbca)": {"r²SCAN+rVV10": 137.8, "HSE06": 156.1, "methods_agree_on_the_sign": "yes among these, but there is no value in r²SCAN, PBEsol and LDA"}, "tetragonal (P4₂/nmc)": {"r²SCAN+rVV10": -73.4, "r²SCAN": -62.7, "PBEsol": -38.0, "LDA": -52.5, "HSE06": -48.0, "methods_agree_on_the_sign": "yes"}}, "lowest_of_these": {"r²SCAN+rVV10": "tetragonal", "r²SCAN": "tetragonal", "PBEsol": "tetragonal", "LDA": "tetragonal", "HSE06": "tetragonal"}, "r²SCAN+rVV10_over_the_polar_phase_in_two_other_quasi_random_arrangements_searched_once_meV_per_formula_unit": ["no polar phase was found", "no polar phase was found"], "phases": {"polar orthorhombic (Pca2₁)": {"search": "PET-MAD relaxed 27 starts, of which 0 kept this phase, and r²SCAN+rVV10 refined 2.", "not_found": "In r²SCAN+rVV10 it relaxed to a structure nearer to the tetragonal phase. It ended 0.42 Å rms from the pure tetragonal phase, with 7 atoms over 0.7 Å from its sites, and 21% of the way to the polar phase. That end lies at -72.9 meV per formula unit from the monoclinic phase."}, "monoclinic (P2₁/c)": {"search": "PET-MAD relaxed 75 starts, of which 59 kept this phase, and r²SCAN+rVV10 refined 7.", "r²SCAN+rVV10": {"a_b_c_A": [5.326, 5.074, 5.036], "angles_deg": [90.0, 90.0, 97.7], "volume_per_cation_site_A3": 33.72, "by_element": {"Si": {"coordination": 4.8, "bond_A": 1.744, "bader_charge_e": 3.3}, "Zr": {"coordination": 6.2, "bond_A": 2.117, "bader_charge_e": 2.68}, "O": {"coordination": 2.6, "bond_A": 1.984, "bader_charge_e": -1.4}}}, "r²SCAN": {"a_b_c_A": [5.345, 5.088, 5.053], "angles_deg": [90.0, 90.0, 97.8]}, "PBEsol": {"a_b_c_A": [5.314, 5.062, 5.045], "angles_deg": [90.0, 90.0, 98.6]}, "LDA": {"a_b_c_A": [5.262, 5.023, 5.007], "angles_deg": [90.0, 90.0, 98.5]}, "gap_eV": {"r²SCAN+rVV10": 3.78, "r²SCAN": 3.78, "PBEsol": 3.29, "LDA": 3.28, "HSE06": 4.92}}, "antipolar orthorhombic (Pbca)": {"search": "PET-MAD relaxed 51 starts, of which 26 kept this phase, and r²SCAN+rVV10 refined 3.", "r²SCAN+rVV10": {"a_b_c_A": [5.219, 4.983, 5.11], "volume_per_cation_site_A3": 33.22, "by_element": {"Si": {"coordination": 4.3, "bond_A": 1.688, "bader_charge_e": 3.3}, "Zr": {"coordination": 6.4, "bond_A": 2.136, "bader_charge_e": 2.69}, "O": {"coordination": 2.6, "bond_A": 1.987, "bader_charge_e": -1.4}}}, "gap_eV": {"r²SCAN+rVV10": 3.94, "HSE06": 5.06}}, "tetragonal (P4₂/nmc)": {"search": "PET-MAD relaxed 51 starts, of which 50 kept this phase, and r²SCAN+rVV10 refined 9.", "r²SCAN+rVV10": {"a_b_c_A": [5.238, 4.999, 5.03], "volume_per_cation_site_A3": 32.93, "by_element": {"Si": {"coordination": 4.1, "bond_A": 1.678, "bader_charge_e": 3.31}, "Zr": {"coordination": 6.3, "bond_A": 2.129, "bader_charge_e": 2.69}, "O": {"coordination": 2.4, "bond_A": 1.961, "bader_charge_e": -1.4}}, "rms_shift_from_the_pure_phase_A": 0.39, "share_of_Hf_and_Zr_with_eight_bonds_of_those_that_vacancies_allow": 0.5}, "r²SCAN": {"a_b_c_A": [5.259, 5.011, 5.046]}, "PBEsol": {"a_b_c_A": [5.221, 4.994, 5.02]}, "LDA": {"a_b_c_A": [5.149, 4.958, 4.977]}, "gap_eV": {"r²SCAN+rVV10": 4.15, "r²SCAN": 4.16, "PBEsol": 3.67, "LDA": 3.66, "HSE06": 5.3}}, "non-polar orthorhombic (Pbcn)": {"search": "PET-MAD relaxed 27 starts, of which 0 kept this phase, and r²SCAN+rVV10 refined 2.", "not_found": "In r²SCAN+rVV10 it relaxed to a structure nearer to the tetragonal phase. It ended 0.44 Å rms from the pure tetragonal phase, with 6 atoms over 0.7 Å from its sites, and 23% of the way to the polar phase. That end lies at -73.6 meV per formula unit from the monoclinic phase."}}, "r²SCAN+rVV10_structure_of_the_polar_start's_end": {"cell_A": [[10.387, 0.0, 0.0], [0.0, 10.058, 0.0], [0.0, 0.0, 10.081]], "fractional_positions": {"Si": "0.0102 0.0151 0.0061; 0.2335 0.5172 0.2494; 0.5242 0.2492 0.2891; 0.5336 0.5152 0.5646; 0.4390 0.7956 0.7594; 0.7444 0.4767 0.2810", "Zr": "0.0027 0.0134 0.5033; 0.0017 0.2518 0.2552; 0.9954 0.2560 0.7586; 0.0051 0.5269 0.0148; 0.9906 0.5057 0.5079; 0.0020 0.7799 0.2494; 0.0111 0.7651 0.7653; 0.2726 0.0230 0.2742; 0.2545 0.0304 0.7833; 0.2409 0.2820 0.0190; 0.2537 0.2722 0.4950; 0.2555 0.4966 0.7484; 0.2684 0.7606 0.0017; 0.2265 0.7519 0.4951; 0.5168 0.0029 0.0422; 0.4972 0.9913 0.5322; 0.4967 0.2547 0.7768; 0.5111 0.4880 0.0327; 0.4886 0.7203 0.2856; 0.7392 0.9770 0.2898; 0.7503 0.9984 0.7885; 0.7491 0.2442 0.0192; 0.7533 0.2440 0.5157; 0.7678 0.5136 0.7978; 0.7408 0.7368 0.0496; 0.7441 0.7313 0.5369", "O": "0.1824 0.1624 0.1693; 0.1079 0.1508 0.3993; 0.1423 0.1291 0.6542; 0.1020 0.1172 0.9149; 0.0760 0.3749 0.1151; 0.1572 0.4156 0.3539; 0.1037 0.3811 0.6168; 0.1415 0.3685 0.8669; 0.1553 0.6310 0.1546; 0.0662 0.6571 0.4026; 0.1478 0.6326 0.6435; 0.1293 0.6267 0.8974; 0.0897 0.9041 0.0988; 0.1429 0.8911 0.3616; 0.0859 0.8682 0.6079; 0.1729 0.8632 0.8546; 0.4418 0.1242 0.2031; 0.3383 0.0893 0.4557; 0.4259 0.0837 0.6947; 0.3546 0.1423 0.9277; 0.3197 0.4303 0.1432; 0.4099 0.3220 0.3760; 0.3321 0.3169 0.6727; 0.3922 0.3999 0.8974; 0.4229 0.6582 0.0981; 0.3165 0.6193 0.3431; 0.3872 0.5548 0.5985; 0.3751 0.6625 0.8291; 0.3446 0.9002 0.1305; 0.3927 0.8545 0.3987; 0.3361 0.8556 0.6485; 0.4167 0.8901 0.8909; 0.6824 0.0934 0.1337; 0.5976 0.1307 0.3892; 0.6565 0.1015 0.6330; 0.6020 0.1249 0.8999; 0.5649 0.3237 0.1399; 0.6605 0.3610 0.3597; 0.5752 0.3610 0.6055; 0.6430 0.3696 0.8876; 0.6511 0.5802 0.1918; 0.5668 0.6069 0.4347; 0.6442 0.5909 0.6574; 0.6362 0.6104 0.9320; 0.5977 0.8506 0.1721; 0.6386 0.8659 0.4283; 0.5713 0.8354 0.6805; 0.6740 0.8882 0.9364; 0.9326 0.1250 0.1012; 0.8572 0.1154 0.3702; 0.8992 0.1270 0.6235; 0.8416 0.1613 0.8621; 0.8253 0.3813 0.1723; 0.9155 0.3462 0.4142; 0.8408 0.3694 0.6590; 0.8954 0.3959 0.9086; 0.9024 0.6356 0.1447; 0.8127 0.5759 0.3944; 0.8957 0.6218 0.6456; 0.8738 0.6606 0.8956; 0.8475 0.8752 0.1593; 0.8871 0.8584 0.4070; 0.8325 0.8573 0.6687; 0.9319 0.9265 0.8938"}}, "notes_on_the_results": {"doubts": ["The cell that is listed as the monoclinic phase is strongly distorted, and lies 27% of the way to the polar phase.", "Of two searches for the stress-free monoclinic phase, before any neutral vacancy was added, the less distorted cell was kept, which lay 27% of the way to another phase or variant. The other, at 29%, was 6 meV per formula unit lower in r²SCAN+rVV10.", "In r²SCAN, the antipolar phase distorted past our own limits for counting it as that phase. It ended 0.36 Å rms from the pure antipolar phase, with 6 atoms over 0.7 Å from its sites, and 13% of the way to another variant of it.", "In PBEsol, the antipolar phase relaxed to a structure nearer to the tetragonal phase. It ended 0.50 Å rms from the pure tetragonal phase, with 14 atoms over 0.7 Å from its sites, and 19% of the way to the antipolar phase.", "In LDA, the antipolar phase relaxed to a structure nearer to the tetragonal phase. It ended 0.49 Å rms from the pure tetragonal phase, with 14 atoms over 0.7 Å from its sites, and 19% of the way to the antipolar phase.", "The cell that is listed as tetragonal is so only on average. It has distorted with the cell's own period, and only 50% of the Hf and Zr that could have eight bonds keep them. An undistorted tetragonal phase would lie higher."]}, "run_times": ["one phase's search with PET-MAD, and its r²SCAN+rVV10 relaxations in our DFT code, 15 runs (96 atoms): 370 to 1,002 s each on 4 vCPUs (AMD EPYC).", "one phase's search with PET-MAD, and its r²SCAN+rVV10 relaxations in our DFT code, 5 runs (96 atoms): 475 to 894 s each on 8 vCPUs (AMD EPYC).", "tighter r²SCAN+rVV10 relaxations of the phases in our DFT code, 6 runs (96 atoms): 53 to 109 s each on 8 vCPUs (Intel Xeon).", "r²SCAN+rVV10 single points in our DFT code, with a search for lower electronic states and Bader charges (96 atoms): 336 s on 16 vCPUs (AMD EPYC).", "the phases, bands and saddle relaxed again in r²SCAN, in our DFT code, with steps from PET-MAD (96 atoms): 180 s on 8 vCPUs (AMD EPYC).", "tighter r²SCAN relaxations of the phases in our DFT code (96 atoms): 118 s on 8 vCPUs (Intel Xeon).", "r²SCAN single points in our DFT code, with a search for lower electronic states (96 atoms): 87 s on 16 vCPUs (AMD EPYC).", "the phases, bands and saddle relaxed again in PBEsol, in our DFT code, with steps from PET-MAD (96 atoms): 523 s on 8 vCPUs (AMD EPYC).", "tighter PBEsol relaxations of the phases in our DFT code (96 atoms): 87 s on 8 vCPUs (Intel Xeon).", "PBEsol single points in our DFT code, with a search for lower electronic states (96 atoms): 25 s on 16 vCPUs (AMD EPYC).", "the phases, bands and saddle relaxed again in LDA, in our DFT code, with steps from PET-MAD (96 atoms): 417 s on 8 vCPUs (AMD EPYC).", "tighter LDA relaxations of the phases in our DFT code (96 atoms): 195 s on 8 vCPUs (Intel Xeon).", "LDA single points in our DFT code, with a search for lower electronic states (96 atoms): 19 s on 16 vCPUs (AMD EPYC).", "HSE06 single points in our DFT code, with a search for lower electronic states (96 atoms): 24 s on one H200."]}